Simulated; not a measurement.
{"formula": "Mn2Al3Si3O11(OH)3", "space_group": "P2_1/m", "property": "the elastic constants, and the bulk, shear and Young's moduli", "method": {"name": "small strains, starting from the crystal as relaxed in vdW-DF-cx", "program": "VASP 6.6.1", "run_in": "vdW-DF-cx", "as_run": ["VASP strained the relaxed crystal, in vdW-DF-cx."], "in_general": "The cell is strained slightly along each independent direction, its atoms are relaxed, and the elastic constants are read from the stresses, in the ground state's own method and magnetic order. The moduli are Hill's means for a dense polycrystal at 0 K. They say how a perfect crystal gives at first, and nothing of when it yields or breaks. Our DFT code, VASP or ABINIT gives the forces and stresses, and our own scripts fit the constants to them. Outside our DFT code they also relax the atoms, and they correct VASP's stress for its cutoff.", "caveats": ["This is ideal sursassite. The mineral also holds some Ca, Mg and Fe."]}, "notes": ["VASP strained the relaxed crystal, in vdW-DF-cx."], "values": {"bulk_modulus_in_GPa": 139, "shear_modulus_in_GPa": 78, "Young's_modulus_in_GPa": 197}, "structure": {"cell": {"a": 8.657, "b": 5.764, "c": 9.673, "beta": 109.09}, "sites": [["Mn", "2e", 0.2475, 0.25, 0.329], ["Mn", "2e", 0.3343, 0.25, 0.6877], ["Al", "2a", 0, 0, 0], ["Al", "2b", 0.5, 0, 0], ["Al", "2c", 0, 0, 0.5], ["H", "2e", 0.056, 0.25, 0.737], ["H", "2e", 0.2115, 0.25, 0.9709], ["H", "2e", 0.4463, 0.25, 0.1787], ["Si", "2e", 0.6551, 0.25, 0.4868], ["Si", "2e", 0.7073, 0.25, 0.8052], ["Si", "2e", 0.8063, 0.25, 0.1947], ["O", "2e", 0.0589, 0.25, 0.6328], ["O", "2e", 0.0897, 0.25, 0.9232], ["O", "2e", 0.4101, 0.25, 0.0671], ["O", "2e", 0.4908, 0.25, 0.3481], ["O", "2e", 0.5724, 0.25, 0.8943], ["O", "2e", 0.5873, 0.25, 0.6309], ["O", "2e", 0.9098, 0.25, 0.0795], ["O", "2e", 0.9514, 0.25, 0.3603], ["O", "4f", 0.1842, 0.5143, 0.1707], ["O", "4f", 0.2291, 0.5121, 0.5011], ["O", "4f", 0.3096, 0.5205, 0.8306]], "relaxed_in": "vdW-DF-cx", "starting_structure": "a measured one from the Crystallography Open Database"}, "notes_on_the_results": {"notes": ["Elastic constants in GPa (atoms relaxed under strains of about 1%, x along a and y in the plane of a and b): C₁₁ = 223, C₁₂ = 91.1, C₁₃ = 83.9, C₂₂ = 284, C₂₃ = 68.7, C₃₃ = 271, C₄₄ = 59.9, C₅₅ = 78.5, C₆₆ = 86.1, C₁₅ = 21.1, C₂₅ = 14.1, C₃₅ = −1.0, C₄₆ = 15.3.", "A polycrystal, by Hill's mean: bulk modulus 139 GPa, shear modulus 78.0 GPa, Young's modulus 197 GPa, Poisson's ratio 0.26."]}, "run_times": {"this_calculation": ["The learned potential PET-OMat, finite-difference Hessian to precondition DFT's relaxation, 9 runs (50 atoms): 18 to 23 s each on 4 vCPUs (Intel Xeon), summing to 3.1 min.", "VASP, vdW-DF-cx relaxation in a fixed cell for the elastic constants, 9 runs (50 atoms, 50 k-points, spin-polarised, 4 steps): 28 min to 2.6 h each on 32 vCPUs, summing to 9.6 h.", "Together these used 307 vCPU-hours."]}}